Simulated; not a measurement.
{"formula": "PrBi2O4I", "space_group": "P4/mmm", "property": "Seebeck coefficient against doping and temperature", "of": {"carriers": "electrons"}, "method": {"name": "Boltzmann equation at a constant relaxation time, on HSE06's bands without spin–orbit coupling, as our own script fitted them to its levels and r²SCAN's", "program": "Our DFT code and BoltzTraP2 26.3.1", "known_error": "In our only tests with gaps over 1 eV in r²SCAN, on three oxides and TiCoSb, whose gaps reach 2.2 eV, it fell short of all 14 measured coefficients, typically by a third. Those tests were with spin–orbit coupling."}, "notes": ["BoltzTraP2 interpolated the bands from 247 k-points that symmetry leaves distinct, and misses further points near the edges by about 1 meV.", "Each mass is that of one parabolic band with as many electrons and the same conductivity or Seebeck coefficient.", "The values without an axis are for grains of all orientations side by side.", "While one sign of carrier conducts, the coefficient depends on how the relaxation time changes with energy, and not on its length. The second set of values has scattering in proportion to the density of states, which in doped crystals missed measurements by more, nearly always falling short, and sometimes had the wrong sign.", "The highest power factor is sought among the dopings of 10¹⁷ to 10²¹ per cm³ that give the coefficient the carriers' own sign, and leave the Fermi level within 0.5 eV of the gap.", "Doping only moves the Fermi level in the static crystal's bands, which is crude at 10²¹ per cm³. Phonon drag and polarons are left out, and whether the crystal can be so doped or so heated isn't calculated.", "The remaining notes are on the crystal's structure and ground state.", "Pr is calculated as trivalent, with its 4f electrons held in the core, so their moment and levels are left out. Its PAW file is pslibrary's, regenerated with an added f projector that was set by agreement with VASP.", "Pr's filled 4f level can really lie above the anions' bands, and narrow the gap greatly.", "The gap in r²SCAN is typically 20 to 30% too narrow, by our tests.", "With spin–orbit coupling a gap in r²SCAN is usually too narrow, so it needn't be nearer the real one than the gap without.", "The ground state's values with spin–orbit coupling are our DFT code's without it, plus the changes that VASP finds in r²SCAN, since our DFT code can't add it with our PAW files that hold 4f electrons in the core."], "caution": "Some of these results are doubtful; see the notes after them.", "values": {"net_doping_per_cm3": [1e+18, 1e+19, 1e+20, 1e+21], "seebeck_coefficient_microvolt_per_K": {"300 K": [-321, -142, -40, null], "600 K": [-413, -222, -78, null], "900 K": [-469, -275, -110, null]}, "seebeck_coefficient_with_scattering_by_density_of_states_microvolt_per_K": {"300 K": [-271, -102, -16, null], "600 K": [-359, -172, -39, null], "900 K": [-412, -219, -66, null]}, "seebeck_coefficient_by_axis_microvolt_per_K": {"a": {"300 K": [-321, -143, -41, null], "600 K": [-414, -224, -81, null], "900 K": [-471, -277, -114, null]}, "c": {"300 K": [-320, -141, -32, null], "600 K": [-408, -216, -59, null], "900 K": [-455, -260, -84, null]}}, "conductivity_over_relaxation_time_1e18_per_ohm_m_s": {"300 K": [0.12, 1.1, 9.9, null], "600 K": [0.11, 1.1, 9.7, null], "900 K": [0.11, 1.0, 9.4, null]}, "conductivity_over_relaxation_time_by_axis_1e18_per_ohm_m_s": {"a": {"300 K": [0.15, 1.5, 13, null], "600 K": [0.14, 1.4, 13, null], "900 K": [0.14, 1.4, 13, null]}, "c": {"300 K": [0.049, 0.48, 3.8, null], "600 K": [0.046, 0.45, 3.5, null], "900 K": [0.041, 0.4, 3.2, null]}}, "fermi_level_above_the_conduction_band_bottom_eV": {"300 K": [-0.03, 0.05, 0.27, null], "600 K": [-0.12, 0.02, 0.26, null], "900 K": [-0.23, -0.04, 0.24, null]}, "conductivity_mass_in_electron_masses": {"300 K": [0.24, 0.24, 0.28, null], "600 K": [0.25, 0.26, 0.29, null], "900 K": [0.27, 0.27, 0.3, null]}, "seebeck_mass_in_electron_masses": {"300 K": [0.26, 0.26, 0.29, null], "600 K": [0.27, 0.27, 0.29, null], "900 K": [0.28, 0.28, 0.29, null]}, "highest_power_factor_over_relaxation_time_1e10_W_per_m_K2_s": {"300 K": 2.3, "600 K": 6.6, "900 K": 12}, "doping_at_that_power_factor_per_cm3": {"300 K": 1e+19, "600 K": 4e+19, "900 K": 7e+19}, "seebeck_coefficient_at_that_power_factor_microvolt_per_K": {"300 K": -132, "600 K": -132, "900 K": -136}}, "structure": {"cell": {"a": 3.993, "c": 9.766}, "sites": [["Pr", "1a", 0, 0, 0], ["Bi", "2h", 0.5, 0.5, 0.2598], ["O", "4i", 0, 0.5, 0.1519], ["I", "1b", 0, 0, 0.5]], "relaxed_in": "r²SCAN", "starting_structure": "a measured one from the Crystallography Open Database"}, "ground_state": {"method": "r²SCAN", "program": "our DFT code", "energy_above_hull_meV_per_atom": 0, "magnetic_order_without_4f_moments": "none"}, "notes_on_the_results": {"notes": ["The bands are r²SCAN's, corrected by a fit to HSE06's own levels at 58 k-points. Near the edges the fit misses a point that is left out of it by about 4 meV, on average.", "The bands have a gap of 2.02 eV, against a gap of 1.61 eV in r²SCAN. The 4f electrons of Pr are held in the core. That leaves out their moments, which would scatter the carriers, and their levels, which may lie in the gap and trap them.", "Within 0.3 eV of their bottom, the conduction bands have minima at Γ (one valley).", "These bands leave out spin–orbit coupling, which our DFT code can't give with the PAW files that we made to hold 4f in the core. It would change the coefficient wherever it splits or moves a band's edge. In VASP's r²SCAN, the bands have a gap of 1.26 eV with it, and a gap of 1.60 eV without.", "A null Seebeck coefficient at one doping is where the Fermi level would lie over 0.5 eV beyond the gap, which wasn't calculated.", "The remaining notes are on the crystal's structure and ground state.", "The ground state's band edges weren't searched for again with spin–orbit coupling, so its gap with that may be too wide."]}, "run_times": {"this_property": ["Our DFT code, r²SCAN single point with band energies, 7 runs (8 atoms, 64 k-points): from 5 s (bands at 10 k-points) to 10 s (bands at 131 k-points) on 4 vCPUs (Intel Xeon), summing to 50 s.", "Gaussian-process model of a hybrid's correction to the bands, 3 runs: 1 to 2 s each on 4 vCPUs, summing to 4 s.", "Our DFT code, HSE06 single point with band energies, 2 runs (8 atoms, 36 k-points, light settings): 86 s (bands at 20 k-points) and 2.3 min (bands at 28 k-points) on 16 vCPUs (AMD EPYC).", "BoltzTraP2, band interpolation and Boltzmann transport (8 atoms, 4 bands, 247 irreducible k-points): 9 s on 4 vCPUs (AMD EPYC).", "BoltzTraP2, band interpolation and search for valleys (8 atoms, 4 bands, 247 irreducible k-points): 8 s on 4 vCPUs (Intel Xeon).", "Together these used 65 vCPU-minutes."]}}